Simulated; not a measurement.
{"formula": "TiNi6Al5", "space_group": "Immm", "property": "Bader charges", "method": {"name": "r²SCAN, with Bader's analysis of the density", "program": "our DFT code", "known_error": "In our tests on over 100 crystals, our DFT code's and VASP's mean charges of an element differed by 0.01 e in the median, and by about 0.3 e at most, in perchlorates, where our DFT code's match a calculation with all the electrons."}, "notes": ["Sites are numbered by element in the order of the structure's list, and are given only where an element's atoms differ by 0.05 e or more.", "A Bader charge is not an oxidation state: in a salt it's usually smaller, and in an alloy it also counts how the atoms share the space.", "Our own script averages the atoms' charges, and gives any maximum of the density on a bond between two like atoms of a non-metal or metalloid to those atoms.", "Electrons between the atoms, as in an electride, count as an atom's unless the density has a maximum there."], "structure": {"cell": {"a": 4.073, "b": 5.791, "c": 12.236}, "sites": [["Ti", "2a", 0, 0, 0], ["Ni", "4h", 0, 0.2517, 0.5], ["Ni", "8l", 0, 0.2504, 0.1659], ["Al", "2d", 0.5, 0, 0.5], ["Al", "4i", 0, 0, 0.3331], ["Al", "4j", 0.5, 0, 0.1675]], "relaxed_in": "r²SCAN", "starting_structure": "a calculated one from the Alexandria database"}, "values": {"mean_charges_e": {"Ti": 1.42, "Ni": -1.72, "Al": 1.78}, "charges_of_unlike_sites_e": {"Ni1": -1.64, "Ni2": -1.76, "Al1": 1.74, "Al2": 1.82, "Al3": 1.77}, "mean_basin_volumes_Å3": {"Ti": 9.0, "Ni": 17.4, "Al": 6.2}}, "ground_state": {"method": "r²SCAN", "program": "our DFT code", "energy_above_hull_meV_per_atom": 24, "magnetic_order": "none"}, "run_times": {"this_property": ["Our DFT code, r²SCAN single point with Bader charges (12 atoms, 576 k-points): 50 s on 4 vCPUs (AMD EPYC)."]}}